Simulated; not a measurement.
{"formula": "Ba2CeAg2Se5", "space_group": "C2/m", "property": "electric field gradients and quadrupole couplings", "method": {"name": "r²SCAN+rVV10", "program": "dft", "known_error": "In our tests on 74 crystals, 83 quadrupole couplings of various elements lay typically 10% from the measured ones, and within 25% four times in five, though small ones can be far off."}, "notes": ["The gradients are for atoms at rest. Vzz is the tensor's principal value of largest size. A coupling is the size of eQVzz/h, for the isotope's tabulated quadrupole moment Q (Stone, IAEA, INDC(NDS)-0833, 2021). A site's number counts its element's sites in the structure's order.", "Spin–orbit coupling is left out, which can move the gradients at and beside Ce. In our tests it moved some heavy elements' by next to nothing, and Bi's in Bi₂Se₃ by over half.", "The remaining notes are on the crystal's structure and ground state.", "r²SCAN leaves the 4f electron of trivalent Ce at the Fermi level, which can make an insulator a metal. A partly filled 4f shell has several states in r²SCAN, and a calculation can end in one that is up to 0.1 eV per atom above the lowest.", "r²SCAN+rVV10 puts Cu's and Ag's filled d levels too high, so such a compound's gap is typically 0.6 to 1.1 eV too narrow, and can close."], "caution": "Some of these results are doubtful; see the notes after them.", "values": {"sites": {"Ag": {"Vzz_1e21_V_per_m2": 4.45, "asymmetry": 0.12}, "Ba": {"Vzz_1e21_V_per_m2": 7.08, "asymmetry": 0.08, "Vzz_axis": "at 84° to its shortest bond (to Se)", "isotope": "137Ba", "quadrupole_coupling_size_MHz": 40.4, "highest_NQR_line_MHz": 20.2}, "Ce": {"Vzz_1e21_V_per_m2": null}, "Se1": {"Vzz_1e21_V_per_m2": 18.7, "asymmetry": 0.09}, "Se2": {"Vzz_1e21_V_per_m2": -7.92, "asymmetry": 0.89}, "Se3": {"Vzz_1e21_V_per_m2": 5.87, "asymmetry": 0.26}}}, "structure": {"cell": {"a": 14.311, "b": 4.369, "c": 10.175, "beta": 118.02}, "sites": [["Ag", "4i", 0.429, 0, 0.6945], ["Ba", "4i", 0.167, 0, 0.716], ["Ce", "2a", 0, 0, 0], ["Se", "2d", 0, 0.5, 0.5], ["Se", "4i", 0.1677, 0, 0.2972], ["Se", "4i", 0.3854, 0, 0.0551]], "relaxed_in": "r²SCAN+rVV10", "starting_structure": "a guess, made by putting other elements into another crystal's structure, and relaxing or resizing it with learned potentials"}, "ground_state": {"method": "r²SCAN+rVV10", "program": "dft", "energy_above_hull_meV_per_atom": 0, "magnetic_order": "none"}, "notes_on_the_results": {"notes": ["In 10²¹ V/m², Vzz comes out as −11.6 (asymmetry 0.83) at Ce. That isn't given as a value, since the f shell may be partly filled, and this calculation can't be relied on for which of its orbitals are filled.", "Where the asymmetry is near 1, Vzz's sign and axis say little.", "The remaining notes are on the crystal's structure and ground state.", "Its Ce comes out tetravalent, with no moment, which is doubtful in a compound without N, O, F or Cl: in our tests Ce was trivalent in all 30 such compounds that had a gap and a measured structure, though most of their formulas ask for that. So the real crystal, if it exists, may have moments on Ce, and then a narrower gap or none, whatever the method's usual error."]}, "run_times": {"this_property": ["r²SCAN+rVV10 single point with electric field gradients (10 atoms, 144 k-points): 13 s on 16 vCPUs (AMD EPYC)."]}}